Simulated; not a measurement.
{"formula": "Mn2Fe5AlB2", "space_group": "P4/mbm", "property": "Bader charges", "method": {"name": "r²SCAN, with Bader's analysis of the density", "program": "our DFT code", "known_error": "In our tests on over 100 crystals, our DFT code's and VASP's mean charges of an element differed by 0.01 e in the median, and by about 0.3 e at most, in perchlorates, where our DFT code's match a calculation with all the electrons."}, "notes": ["Sites are numbered by element in the order of the structure's list, and are given only where an element's atoms differ by 0.05 e or more.", "A Bader charge is not an oxidation state: in a salt it's usually smaller, and in an alloy it also counts how the atoms share the space.", "Our own script averages the atoms' charges, and gives any maximum of the density on a bond between two like atoms of a non-metal or metalloid to those atoms.", "Electrons between the atoms, as in an electride, count as an atom's unless the density has a maximum there.", "The remaining notes are on the crystal's structure and ground state.", "r²SCAN puts the magnetic metals Cr, Fe and Co too low in energy beside many of their compounds, so one that has been made can seem unstable, most of all where that element is among its competing phases.", "r²SCAN can give a metal moments that are too large, or that the real one lacks, and can choose the wrong order."], "structure": {"cell": {"a": 8.582, "c": 2.829}, "sites": [["Mn", "4g", 0.1756, 0.6756, 0], ["Fe", "2c", 0, 0.5, 0.5], ["Fe", "8j", 0.0685, 0.218, 0.5], ["Al", "2a", 0, 0, 0], ["B", "4g", 0.3766, 0.8766, 0]], "relaxed_in": "r²SCAN", "starting_structure": "a calculated one from the Alexandria database"}, "values": {"mean_charges_e": {"Mn": 0.72, "Fe": -0.4, "Al": 1.82, "B": -0.63}, "charges_of_unlike_sites_e": {"Fe1": 0.02, "Fe2": -0.51}, "mean_basin_volumes_Å3": {"Mn": 10.6, "Fe": 12.3, "Al": 5.6, "B": 7.9}}, "ground_state": {"method": "r²SCAN", "program": "our DFT code", "energy_above_hull_meV_per_atom": 152, "magnetic_order": "ferrimagnetic"}, "run_times": {"this_property": ["Our DFT code, r²SCAN single point with Bader charges (20 atoms, 384 k-points, spin-polarised): 79 s on 16 vCPUs (Intel Xeon)."]}}